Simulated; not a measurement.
{"formula": "KY2MnO5", "space_group": "Immm", "property": "magnetic ground state among collinear orders", "method": {"name": "r²SCAN+U (U = 1.7 eV on Mn)", "program": "dft", "known_error": "On oxides and halides with a U in our tests, it told rightly whether a magnet has a net moment or is an antiferromagnet in 158 of 184, missed measured ordered moments by 0.3 μB on average, and gave an order to 10 of 11 that really have none. Its competing phases and elements may have used any of our builds. Put on one zero, their energies agreed within 0.13 meV per atom in nine of ten, but about one magnetic run in fifty ended in another state."}, "notes": ["The moments are spins alone, and a site's is that within a sphere whose radius is about 0.4 of its atom's shortest bond.", "In our tests on oxides, the gap in r²SCAN with a U missed measured ones by 0.5 eV on average, and was about as often too wide as too narrow."], "caution": "Some of these results are doubtful; see the notes after them.", "values": {"magnetic_order": "antiferromagnetic", "kind_of_order_is_decided_in_this_method": true, "net_moment_μB_per_formula_unit": 0.0, "site_moments_μB": {"Mn": [3.19, -3.19]}, "list_of_orders": [{"order": "the ground state's order (spins opposed in all of the Mn–Mn pairs at 3.72 Å and all at 5.83 Å)", "energy_meV_per_magnetic_atom": -50}, {"order": "spins opposed in all of the Mn–Mn pairs at 3.72 Å and none at 5.83 Å", "energy_meV_per_magnetic_atom": -50}, {"order": "spins opposed in all of the Mn–Mn pairs at 3.72 Å and half at 5.83 Å", "energy_meV_per_magnetic_atom": -50}, {"order": "spins opposed in half of the Mn–Mn pairs at 3.72 Å and none at 5.83 Å", "energy_meV_per_magnetic_atom": -18.3}, {"order": "parallel spins", "energy_meV_per_magnetic_atom": 0}]}, "structure": {"cell": {"a": 3.678, "b": 5.832, "c": 11.294}, "sites": [["K", "2a", 0, 0, 0], ["Y", "4j", 0.5, 0, 0.2871], ["Mn", "2c", 0.5, 0.5, 0], ["O", "2d", 0.5, 0, 0.5], ["O", "8l", 0, 0.2276, 0.351]], "relaxed_in": "r²SCAN+U (U = 1.7 eV on Mn)", "starting_structure": "a calculated one, made by putting other elements into a structure from the Materials Project or the Crystallography Open Database and relaxing it with the learned potential PET-OMat"}, "ground_state": {"method": "r²SCAN+U", "program": "dft", "energy_above_hull_meV_per_atom": 32}, "notes_on_the_results": {"notes": ["By their coarse meshes of k-points, the list's energies can be several meV off.", "Spins are opposed in all of the Mn–Mn pairs at 3.68 Å. The spins form alternating (110) layers, 3.1 Å apart. The pairs that O bridges at over 140° are Mn–O–Mn at 3.68 Å (180°), all opposed.", "This is the lowest state found from eight collinear starts. The list's distances and energies, per Mn, are from rougher runs with fewer k-points, on the structure relaxed from parallel spins. With the two compared states relaxed and with the full k-points, this state lies 67 meV per Mn below parallel spins. The list leaves out further states, from −17.2 up. In the list, the state at 0 is a metal.", "The electrons with a U may settle in several states, and this is the lowest that a search found in this cell."]}}